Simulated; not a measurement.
{"formula": "Ba3Zr2S6", "space_group": "R-3c", "property": "band gap", "method": {"name": "HSE06, without phonons or spin–orbit coupling", "program": "dft", "known_error": "In our tests HSE06 closed several narrow gaps, of up to 0.3 eV, and an optical one of 0.75 eV. A zero can also be false where the real crystal has a lower symmetry."}, "notes": ["The calculation keeps the crystal's symmetry, so it could miss a gap that needs orbitals or charges to order, or atoms to pair."], "values": {"band_gap_eV": 0.0}, "structure": {"cell": {"a": 12.122, "c": 13.185}, "sites": [["Ba", "18e", 0.3803, 0, 0.25], ["Zr", "6a", 0, 0, 0.25], ["Zr", "6b", 0, 0, 0], ["S", "36f", 0.0261, 0.1788, 0.3794]], "relaxed_in": "r²SCAN+rVV10", "starting_structure": "a guess, made by putting other elements into another crystal's structure, and relaxing or resizing it with learned potentials"}, "ground_state": {"method": "r²SCAN+rVV10", "program": "dft", "energy_above_hull_meV_per_atom": 0, "band_gap_eV": 0.0, "magnetic_order": "none"}, "run_times": {"this_property": ["HSE06 single point with band energies (22 atoms, 32 k-points, bands at 5 k-points): 50 s on 32 vCPUs (Intel Xeon)."]}}